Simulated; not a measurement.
{"formula": "Sc3Sn2", "space_group": "P4/mbm", "property": "orbital make-up of the electronic states", "method": {"name": "r²SCAN, with Löwdin's projections of the states", "program": "our DFT code", "known_error": "In our tests on 61 crystals, our DFT code and VASP agreed within 0.05 eV on a centre and 1 point on a share nine times in ten, but another choice of orbitals often changes a share by 10 to 60% of itself, and typically moves a centre by 0.1 eV, or by 0.3 for an early metal's d and 0.7 for a metal's p."}, "notes": ["Our DFT code projects the states on free atoms' orbitals, made orthogonal by Löwdin's method, and our own script averages over energy, so counts and shares are approximate.", "A shell's centre is the mean energy of the middle 80% of its filled states, over all its element's atoms, and its marks are the means around their 10% and 90% points. Its count includes its share of the bonds, so a formally empty shell has one too.", "Energies are from the Fermi level, and states are counted down to −17 eV. A shell may have gaps between its marks, so its centre is a mean and needn't be a level. Weight in a distant band can pull a mark far out, and the centre too.", "Densities of states are of both spins, and are converged to about 5%, except beside narrow peaks and in dips. Those at the Fermi level are averaged over about 0.1 eV, so beside a steep edge they take in its tail.", "The rest of the states lies in shells that aren't named, such as most elements' outer s, or in no orbital, as between the atoms. Most metals' empty p shells aren't projected on, so their neighbours' counts and shares take in part of that weight.", "The d shell of Sc is wide enough to take in part of the neighbours' states, so its weight in the filled states and at the Fermi level can be too high.", "These states are calculated without spin–orbit coupling, which would split Sn 5p."], "structure": {"cell": {"a": 7.583, "c": 4.146}, "sites": [["Sc", "2a", 0, 0, 0], ["Sc", "4h", 0.1675, 0.6675, 0.5], ["Sn", "4g", 0.3632, 0.8632, 0]], "relaxed_in": "r²SCAN", "starting_structure": "a calculated one from the Alexandria database"}, "values": {"filled_shells": {"Sc 3d": {"electrons_per_atom": 1.8, "centre_eV": -1.3, "lower_mark_eV": -4.6, "upper_mark_eV": -0.1}, "Sn 5s": {"electrons_per_atom": 1.4, "centre_eV": -7.7, "lower_mark_eV": -9.2, "upper_mark_eV": -4.8}, "Sn 5p": {"electrons_per_atom": 3.3, "centre_eV": -2.44, "lower_mark_eV": -4.8, "upper_mark_eV": -0.9}}, "states_at_the_fermi_level_per_eV_per_atom": 0.96, "mean_states_per_eV_per_atom_in_ranges_from_the_fermi_level": {"−1.5 to 0 eV": 0.73, "−0.3 to 0 eV": 1.0, "0 to 0.3 eV": 0.85, "0 to 1.5 eV": 0.75}, "shares_at_the_fermi_level_percent": {"Sc 3d": 75, "Sn 5p": 17, "Sn 5s": 1, "the rest": 7}, "states_at_the_fermi_level_per_eV_per_atom_of_its_element": {"Sc 3d": 1.2, "Sn 5s": 0.025, "Sn 5p": 0.4}}, "ground_state": {"method": "r²SCAN", "program": "our DFT code", "energy_above_hull_meV_per_atom": 111, "magnetic_order": "none"}, "notes_on_the_results": {"notes": ["Within 1.5 eV of the Fermi level the density of states, per eV and atom and averaged over about 0.1 eV, is highest (1.14) at −0.45 eV. It stays above half of that from −0.62 to +1.08 eV. Within 1.5 eV of the Fermi level it is lowest (0.26) at −0.75 eV."]}, "run_times": {"this_property": ["Our DFT code, r²SCAN single point with density of states (10 atoms, 225 k-points, 1,296-point k-mesh for the density of states): 11 s on 16 vCPUs (AMD EPYC)."]}}